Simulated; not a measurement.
{"formula": "Pt9CuIn2", "space_group": "P4/mmm", "property": "optical response and colour of a metal", "method": {"name": "r²SCAN", "program": "dft", "known_error": "In our tests on 21 metals, its reflectance near 633 nm missed the measured one by 4 percentage points in the median, but by 19 to 28 in copper, TiN and AuAl₂, and in an earlier test by 38 in VN."}, "notes": ["The spectrum is that of independent particles, without local fields or spin–orbit coupling. The free electrons' damping isn't calculated, but taken as 0.1 eV. The transitions between bands are smeared by 0.1 eV, and their lifetimes, which would smooth peaks and dips, are left out.", "A reflectance is a flat surface's at normal incidence, and the colour is that of its mirror reflection in daylight. They and ε are means over polarisations. The film is free-standing and has that mean ε, and the sunlight is AM1.5G. The sphere is far smaller than the wavelength, and a value for a range is a mean over photon energy.", "The lowest plasmon is taken as the first energy at which ε₁ rises through zero with an ε₂ under 2, or under 5 if that zero is sharp. The strongest peak of energy loss can lie far higher. Over 8 eV ε₁ often grazes zero, so the plasmon can be many eV wide, and another zero could have counted. Its energy hasn't been tested against measurement."], "structure": {"cell": {"a": 3.971, "c": 11.874}, "sites": [["Pt", "1a", 0, 0, 0], ["Pt", "2e", 0, 0.5, 0.5], ["Pt", "2g", 0, 0, 0.329], ["Pt", "4i", 0, 0.5, 0.157], ["Cu", "1c", 0.5, 0.5, 0], ["In", "2h", 0.5, 0.5, 0.3278]], "relaxed_in": "r²SCAN", "starting_structure": "a calculated one from the Alexandria database"}, "values": {"unscreened_plasma_energy_of_free_electrons_eV": 4.77, "least_unscreened_plasma_energy_over_polarisations_eV": 4.18, "polarisation_of_plasmon_and_onset": "across c", "lowest_plasmon_eV": 23.32, "interband_onset_eV": null, "reflectance_percent": {"450 nm": 59, "550 nm": 66, "633 nm": 67, "650 nm": 67}, "permittivity_at_633_nm": {"ε1": -10, "ε2": 30}, "interband_ε2": {"0.5 eV": 78, "0.75 eV": 46, "1 eV": 39, "1.25 eV": 31, "1.5 eV": 29, "2 eV": 28, "3 eV": 14, "5 eV": 5.8}, "plasmonic_quality_−ε1/ε2_at_633_nm": 0.35, "colour_CIELAB": {"L*": 85, "a*": -2, "b*": 6, "C*": 6}, "sunlight_absorbed_by_an_opaque_piece_percent": 33, "daylight_through_a_10_nm_film_percent": 17, "width_of_hyperbolic_range_eV": 0.0, "absorption_of_a_small_sphere_in_water_um2_per_um3": {"400 to 700 nm": 14, "700 to 1350 nm": 4.2}, "mean_interband_ε2_from_800_to_2500_nm": 41}, "ground_state": {"method": "r²SCAN", "program": "dft", "energy_above_hull_meV_per_atom": 23, "magnetic_order": "none"}, "notes_on_the_results": {"notes": ["The free electrons' plasma energy is 4.77 eV (5.0 across c and 4.2 along c). The plasmon is given for light polarised across c, where the crystal conducts best. That polarisation's ε₁ first rises through zero at 5.28 eV, but with an ε₂ of 5.2 that is too damped to count as a plasmon. The lowest zero that is sharp, or has little loss, is the plasmon at 23.32 eV.", "For light polarised across c, the ε₂ of the transitions between bands is already over 1 at 0.3 eV, the lowest energy that is looked at, so no onset is given. A clear window, in which it stays under 1 just above the plasmon, is looked for only where the plasmon lies under 5 eV.", "Between 0.5 and 5 eV, a small sphere of it in water absorbs with its most prominent peak at 4.57 eV, where its cross-section for each volume is 81 μm² per μm³ and ε is −2.0 + 5.6i for the polarisation that absorbs most. The sphere's plasmon needs ε₁ near −3.5 and a small ε₂.", "From 5.29 eV to 5.44 eV, ε₁ is negative for one polarisation and positive for another. But to count as hyperbolic it has to be larger in size than ε₂ in both, and no such range is 0.05 eV wide. Within that stretch it comes nearest at 5.36 eV, where ε is 0.22 + 5.2i across c and −0.22 + 5.5i along c."]}, "run_times": {"this_property": ["r²SCAN single point with independent-particle optics (12 atoms, 324 k-points, 162-point k-mesh for the optics, 208 bands, k·p interpolation between the k-points): 1.7 min on 4 vCPUs (AMD EPYC)."]}}